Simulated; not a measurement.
{"material": "amorphous Si₇₁Al₂₉ oxynitride with 33% N", "family": "silicate glasses and oxynitrides", "design": {"base": "Si", "second": "Al", "second_percent": 29, "third": null, "third_percent": 0, "fourth": null, "fourth_percent": 0, "nitrogen": 33}, "nominal_atomic_percent": {"Al": 11.19, "N": 20.27, "O": 41.15, "Si": 27.39}, "method": "One cell of this glass, which learned potentials quenched from the melt and DFT then relaxed. One cell's values scatter about the glass's. Springs kept the hot anions from pairing. So fast a quench leaves more disorder than a real glass has, and the composition may really crystallise or unmix. VASP then calculated the cells in r²SCAN+rVV10 at one k-point, without spin. A cell counts as relaxed if no force is over 0.15 eV/Å. A learned potential proposes how the ions follow a strain or a field, and directions in which it slides are pinned. That can leave one cell's modulus a fifth too high. The moduli are Voigt's averages, an upper bound. Neighbours are counted within 1.32 times the cation's usual distance to its three nearest anions, and their means are over the cations. The mean bond length averages each kind of bond's median. The formation energy is from the elements' crystals and molecules, whose runs had their own cutoff and k-meshes, with no correction. The electrons' responses are plain r²SCAN's. The spectrum is of independent electrons on a finer mesh, with the empty bands raised by HSE06's shift. Tauc's line is fitted where α is 30,000 to 200,000 per cm, and no gap is given where it ends well below the cells' lowest transitions. The index is at 633 nm, from ε∞ in a finite field, with that spectrum's dispersion.", "check_against_measurements": {"summary": "Against measurements on dense films and bulk glasses of oxides and oxynitrides, this method's mean error, and its root-mean-square error in a change, were: density 1% low and 5% (45 cases); Young's modulus 18% low and 21% (29 cases); index 1% high and 3% (34 cases); dielectric constant κ 3% low and 37% (76 cases); Tauc gap 13% low and 23% (31 cases, and 1 with no value). Over amorphous materials of all sorts, they were 1% high and 2% for 50 bond lengths, and 1% high and 13% for 53 coordination numbers. No formation energy or thermal conductivity was compared.", "properties": {"density": {"bar": "met", "least_change_taken_as_resolved": "12%"}, "Young's modulus": {"bar": "missed, with an error in a change of 21% (23% among films), against a bar of 11% and 64% for predicting no change", "least_change_taken_as_resolved": "26%"}, "refractive index": {"bar": "missed, with an error in a change of 4.1% among films, against a bar of 3.5% and 19% for predicting no change", "least_change_taken_as_resolved": "7%"}, "dielectric constant κ": {"bar": "missed, with an error in a change of 37% (45% among films), against a bar of 15% and 90% for predicting no change", "least_change_taken_as_resolved": "57%"}, "Tauc gap": {"bar": "missed, with an error in a change of 23%, against a bar of 9% and 39% for predicting no change", "least_change_taken_as_resolved": "26%"}, "mean bond length": {"bar": "missed, with an error in a change of 2.7% among films, against a bar of 2% and 22% for predicting no change", "least_change_taken_as_resolved": "4%"}, "mean coordination number": {"bar": "missed, with an error in a change of 13% (15% among films), against a bar of 10% and 69% for predicting no change", "least_change_taken_as_resolved": "17%"}}}, "atoms_in_the_cell": {"Al": 11, "N": 21, "O": 41, "Si": 28}, "density_g_per_cm3": 2.715, "youngs_modulus_gpa": 136.208, "mean_coordination": 4.0, "mean_bond_length_angstrom": 1.709, "formation_energy_ev_per_atom": -2.281, "static_dielectric_constant": 6.275, "refractive_index": 1.714, "tauc_gap_ev": 4.962, "bulk_modulus_gpa": 95.498, "shear_modulus_gpa": 53.953, "electronic_dielectric_constant": 2.881, "hse06_gap_between_levels_at_gamma_ev": 3.081, "failures": [], "structure_from_the_learned_potential": {"cubic_cell_side_angstrom": 10.78, "positions_angstrom": {"Al": [[7.617, 4.95, 8.901], [2.605, 1.233, 6.133], [8.491, 6.487, 0.69], [5.753, 0.859, 5.396], [3.012, 7.003, 5.935], [10.025, 3.213, 10.401], [7.291, 3.769, 6.115], [9.119, 1.308, 3.244], [10.094, 3.55, 7.655], [2.998, 8.499, 8.741], [2.709, 4.925, 0.509]], "N": [[1.793, 2.765, 5.589], [0.029, 4.302, 3.823], [4.56, 1.524, 6.659], [8.659, 10.459, 6.119], [7.24, 5.501, 10.572], [10.112, 1.667, 4.718], [9.123, 4.048, 6.133], [9.288, 1.833, 7.565], [5.5, 1.489, 3.666], [4.153, 9.739, 7.953], [6.234, 4.111, 4.62], [7.34, 1.945, 5.467], [0.309, 3.457, 1.063], [3.086, 3.058, 0.609], [1.816, 5.565, 2.035], [1.501, 0.976, 0.05], [1.44, 1.867, 2.898], [2.36, 1.006, 7.943], [4.714, 1.822, 9.168], [3.362, 7.814, 1.746], [2.253, 7.644, 4.345]], "O": [[8.654, 5.794, 3.937], [1.73, 9.152, 9.762], [7.644, 9.859, 0.653], [8.92, 10.39, 3.344], [10.727, 9.109, 4.998], [7.807, 7.669, 2.173], [6.353, 3.763, 7.731], [8.037, 6.075, 7.639], [3.524, 0.069, 2.59], [9.815, 5.726, 1.491], [8.278, 8.277, 4.721], [2.203, 10.717, 4.887], [3.583, 3.816, 7.589], [10.205, 6.379, 5.911], [9.352, 8.332, 7.439], [4.546, 7.63, 6.43], [2.174, 7.186, 7.651], [8.518, 10.21, 8.974], [6.244, 6.802, 4.121], [4.032, 5.714, 3.484], [5.845, 7.93, 0.628], [10.557, 6.422, 8.538], [9.123, 1.682, 10.335], [1.956, 5.479, 9.795], [3.987, 7.584, 9.738], [8.806, 7.766, 10.313], [5.11, 1.026, 0.914], [5.942, 9.831, 2.544], [10.223, 9.803, 0.344], [6.245, 5.005, 2.216], [9.183, 4.13, 9.133], [1.185, 9.846, 2.849], [4.446, 5.639, 0.454], [0.495, 2.831, 9.059], [1.078, 4.622, 7.413], [7.934, 2.457, 2.781], [5.721, 3.4, 0.135], [0.106, 0.237, 8.979], [5.544, 9.95, 5.547], [6.73, 8.873, 7.546], [2.857, 5.331, 5.678]], "Si": [[5.244, 9.014, 6.819], [6.724, 8.869, 1.549], [2.383, 4.087, 6.486], [2.12, 0.348, 3.238], [1.314, 5.965, 8.44], [4.022, 0.615, 8.137], [8.924, 1.402, 5.974], [1.353, 9.021, 4.249], [9.741, 5.1, 4.952], [2.831, 6.721, 2.873], [4.299, 7.397, 0.493], [4.893, 2.878, 7.791], [5.58, 5.375, 3.668], [9.485, 6.732, 7.346], [6.736, 2.626, 3.888], [9.343, 0.936, 8.945], [9.197, 9.597, 4.731], [7.768, 7.108, 3.775], [1.628, 2.34, 1.19], [1.335, 1.458, 9.136], [5.079, 0.445, 2.428], [0.809, 10.235, 10.411], [8.211, 9.429, 7.392], [4.548, 2.291, 0.06], [8.815, 9.317, 10.497], [0.271, 4.868, 2.126], [5.948, 4.903, 0.638], [0.643, 2.731, 4.289]]}}, "structure_relaxed_by_dft": {"cubic_cell_side_angstrom": 10.753, "positions_angstrom": {"Al": [[7.59, 4.951, 8.88], [2.593, 1.214, 6.118], [8.48, 6.472, 0.687], [5.736, 0.856, 5.374], [2.999, 6.984, 5.9], [9.975, 3.209, 10.391], [7.268, 3.775, 6.099], [9.084, 1.309, 3.199], [10.077, 3.541, 7.646], [2.998, 8.459, 8.714], [2.713, 4.917, 0.514]], "N": [[1.789, 2.746, 5.582], [0.031, 4.29, 3.818], [4.542, 1.518, 6.646], [8.626, 10.45, 6.102], [7.221, 5.501, 10.547], [10.083, 1.654, 4.681], [9.102, 4.024, 6.118], [9.294, 1.822, 7.543], [5.459, 1.508, 3.652], [4.132, 9.704, 7.911], [6.192, 4.118, 4.626], [7.308, 1.953, 5.456], [0.3, 3.427, 1.074], [3.085, 3.051, 0.604], [1.81, 5.537, 2.031], [1.523, 0.953, 0.061], [1.462, 1.867, 2.897], [2.344, 0.986, 7.923], [4.696, 1.815, 9.146], [3.325, 7.808, 1.712], [2.242, 7.635, 4.325]], "O": [[8.634, 5.786, 3.938], [1.735, 9.098, 9.742], [7.616, 9.847, 0.646], [8.881, 10.362, 3.315], [10.694, 9.106, 4.98], [7.805, 7.658, 2.174], [6.345, 3.755, 7.726], [8.013, 6.072, 7.611], [3.517, 0.039, 2.576], [9.791, 5.707, 1.492], [8.251, 8.265, 4.727], [2.193, 10.665, 4.874], [3.586, 3.824, 7.563], [10.195, 6.362, 5.902], [9.346, 8.325, 7.422], [4.541, 7.592, 6.396], [2.17, 7.163, 7.623], [8.502, 10.185, 8.954], [6.222, 6.806, 4.104], [4.013, 5.719, 3.462], [5.836, 7.909, 0.653], [10.529, 6.408, 8.536], [9.096, 1.667, 10.318], [1.966, 5.471, 9.775], [4.027, 7.56, 9.686], [8.786, 7.747, 10.282], [5.103, 1.009, 0.907], [5.944, 9.813, 2.567], [10.202, 9.771, 0.36], [6.228, 4.984, 2.221], [9.153, 4.125, 9.111], [1.172, 9.82, 2.825], [4.437, 5.626, 0.459], [0.49, 2.815, 9.061], [1.07, 4.601, 7.407], [7.896, 2.472, 2.771], [5.713, 3.394, 0.129], [0.115, 0.216, 8.973], [5.539, 9.922, 5.526], [6.716, 8.853, 7.537], [2.825, 5.316, 5.645]], "Si": [[5.235, 8.978, 6.793], [6.717, 8.855, 1.561], [2.372, 4.073, 6.467], [2.116, 0.343, 3.213], [1.312, 5.95, 8.425], [4.007, 0.602, 8.117], [8.902, 1.424, 5.952], [1.349, 9.016, 4.24], [9.722, 5.083, 4.946], [2.811, 6.725, 2.846], [4.289, 7.386, 0.485], [4.884, 2.871, 7.772], [5.556, 5.375, 3.666], [9.468, 6.726, 7.332], [6.699, 2.64, 3.879], [9.334, 0.931, 8.924], [9.163, 9.593, 4.718], [7.751, 7.1, 3.774], [1.635, 2.33, 1.19], [1.343, 1.45, 9.13], [5.067, 0.443, 2.426], [0.823, 10.185, 10.402], [8.197, 9.413, 7.366], [4.546, 2.283, 0.061], [8.792, 9.298, 10.471], [0.273, 4.842, 2.124], [5.941, 4.896, 0.639], [0.642, 2.718, 4.277]]}}, "run_times": ["melt and quench on the learned potential PET-MAD-S 1.6 (with VASP's single points, to correct its pressure), 6 runs (101 to 104 atoms): 3,322 to 8,966 s each on 4 vCPUs (AMD EPYC, Intel Xeon).", "r²SCAN+rVV10 relaxation in VASP, 6 runs (101 to 104 atoms): 196 to 441 s each on 16 vCPUs (AMD EPYC, Intel Xeon).", "r²SCAN response to a field in VASP, 4 runs (101 to 104 atoms): 589 to 902 s each on 16 vCPUs (AMD EPYC, Intel Xeon).", "r²SCAN+rVV10 force constants in VASP, 4 runs (101 to 104 atoms): 328 to 601 s each on 16 vCPUs (AMD EPYC, Intel Xeon).", "r²SCAN+rVV10 elastic constants in VASP, 6 runs (101 to 104 atoms): 747 to 1,146 s each on 16 vCPUs (AMD EPYC, Intel Xeon).", "HSE06 levels in VASP, 4 runs (101 to 104 atoms): 126 to 153 s each on 16 vCPUs (AMD EPYC, Intel Xeon).", "r²SCAN optical spectrum in VASP, 4 runs (101 to 104 atoms): 274 to 703 s each on 16 vCPUs (AMD EPYC, Intel Xeon)."]}